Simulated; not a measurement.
{"formula": "Y6Bi3SbSe2", "space_group": "C2/m", "property": "plasma frequency and Fermi velocity", "method": {"name": "r²SCAN+rVV10", "program": "The DFT code and BoltzTraP2 26.3.1", "known_error": "In our tests on 28 metals, its plasma frequencies missed the measured ones by 13% in the median and were mostly too high, most of all in the magnets Fe and FeSn, at 1.7 and 2.6 times the measured."}, "notes": ["BoltzTraP2 interpolated the bands from 464 irreducible k-points. The sums over the Fermi surface are at 300 K, without spin–orbit coupling. The plasma frequency is Drude's, unscreened. All electrons are taken to have one mean free path λ, which isn't calculated. Correlations that make electrons heavier are left out."], "values": {"plasma_frequency_eV": 3.61, "rms_fermi_velocity_1e5_m_per_s": 6.79, "resistivity_times_mean_free_path_1e-16_ohm_m2": 26.1, "lowest_plasma_frequency_eV": 3.34, "highest_plasma_frequency_eV": 3.76, "resistivity_times_mean_free_path_along_best_axis_1e-16_ohm_m2": 24.2, "resistivity_times_mean_free_path_along_worst_axis_1e-16_ohm_m2": 30.0}, "structure": {"cell": {"a": 7.47, "b": 12.929, "c": 7.469, "beta": 109.49}, "sites": [["Y", "4i", 0.2397, 0, 0.7359], ["Y", "8j", 0.2492, 0.3307, 0.74], ["Bi", "2a", 0, 0, 0], ["Bi", "4g", 0, 0.3359, 0], ["Sb", "2d", 0, 0.5, 0.5], ["Se", "4h", 0, 0.1669, 0.5]], "relaxed_in": "r²SCAN+rVV10", "starting_structure": "a calculated one from the Alexandria database"}, "ground_state": {"method": "r²SCAN+rVV10", "program": "dft", "energy_above_hull_meV_per_atom": 15, "magnetic_order": "none"}, "notes_on_the_results": {"notes": ["The plasma frequency is 3.76 eV along b, 3.72 at 14° from [10−1] and 3.34 at 14° from [101], with a root mean square of 3.61. On their own k-mesh, these sums have 0.31 states per eV and atom at the Fermi level.", "The resistivity times λ is 24.2 × 10⁻¹⁶ Ω m² along b, 24.8 at 14° from [10−1] and 30.0 at 14° from [101], with a harmonic mean of 26.1."]}, "run_times": {"this_property": ["r²SCAN+rVV10 single point with band energies, 5 runs (12 atoms, 135 k-points): from 16 s (bands at 77 k-points) to 33 s (bands at 464 k-points) on 16 vCPUs (AMD EPYC), summing to 2.1 min.", "BoltzTraP2, band interpolation and Boltzmann transport, 3 runs (12 atoms): from 3 s (4 bands, 77 irreducible k-points) to 5 s (4 bands, 464 irreducible k-points) on 4 vCPUs (AMD EPYC), summing to 11 s.", "Together these used 34 vCPU-minutes."]}}